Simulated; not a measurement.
{"formula": "CuBSeS", "space_group": "Cc", "property": "surface energy and band edges", "of": {"face": "(2 2 1)", "terminations": ["Se, with CuB2SeS at 0.15 Å beneath it as cut", "CuS, with CuB2SeS at 0.15 Å beneath it as cut"]}, "method": {"name": "r²SCAN on a slab, with HSE06 for the band edges that are marked so", "program": "dft", "known_error": "In our tests on ten faces, ionisation energies were on average 0.4 eV off in HSE06 and 0.8 in r²SCAN, and up to 1.1 and 1.7 too low (MgO), and seven faces' affinities 0.3 and 0.4 eV off on average, and up to 0.9 and 1.2; the surface energy is untested."}, "notes": ["The band edges are the crystal's own, and leave out the face's states in the gap, which either side may hold.", "The cut breaks 4.2 B–Se (2.08 to 2.09 Å), 4.2 Cu–S (2.26 Å), 1.4 B–S (1.95 Å) and 1.4 Cu–Se (2.40 Å) bonds per nm², for the two new faces together.", "The slab's two sides differ, so its energy and stress are their means, and any pair of numbers is in the order of the terminations.", "The slab is bare and stoichiometric. A learned potential (PET-OMat) chose its cut and starting positions, from which r²SCAN relaxed it, with its middle held. A reconstruction may have been missed.", "The remaining notes are on the crystal's structure and ground state.", "r²SCAN puts Cu's and Ag's filled d levels too high, so such a compound's gap is typically 0.6 to 1.1 eV too narrow, and can close."], "structure": {"cell": {"a": 7.272, "b": 7.272, "c": 5.846, "beta": 127.08}, "sites": [["Cu", "4a", 0, 0.137, 0], ["B", "4a", 0.0228, 0.385, 0.5011], ["Se", "4a", 0.165, 0.1479, 0.7502], ["S", "4a", 0.1161, 0.4019, 0.2516]], "relaxed_in": "r²SCAN", "starting_structure": "a calculated one from the Open Quantum Materials Database", "slab": {"atoms": 72, "thickness_A": 15.7, "surface_cell": {"a": 5.14, "b": 13.77, "gamma": 89.3}}}, "values": {"mean_surface_energy_J_per_m2": 0.4, "ionisation_energy_eV": [5.14, 5.14], "electron_affinity_eV": [3.49, 3.49], "ionisation_energy_hse06_eV": [5.68, 5.65], "electron_affinity_hse06_eV": [3.31, 3.28], "empty_surface_states_below_conduction_bottom_eV": 0.76, "mean_tensile_surface_stress_averaged_over_directions_N_per_m": 0.3, "outer_atoms_move_out_from_slab_middle_A": [{"Se": 0.31}, {"Cu": -0.36, "S": 0.2}]}, "ground_state": {"method": "r²SCAN", "program": "dft", "energy_above_hull_meV_per_atom": 35, "magnetic_order": "none"}, "run_times": {"this_property": ["The learned potential PET-OMat, first guess at the structure, which DFT may not use (8 atoms): 12 s on 4 vCPUs (Intel Xeon).", "The learned potential PET-OMat, screening and relaxations of candidate slabs, 3 runs (at most 128 atoms): from 74 s (1 face) to 3.5 min (13 faces) on 16 vCPUs, summing to 7.4 min.", "r²SCAN relaxation in a fixed cell, 2 runs (24 atoms, 9 k-points, cell with vacuum, 5 steps): 28 to 31 s each on 4 vCPUs (AMD EPYC).", "r²SCAN single point, 5 runs: from 9 s (8 atoms, 112 k-points) to 41 s (24 atoms, 16 k-points, cell with vacuum) on 4 vCPUs (AMD EPYC), summing to 1.8 min.", "r²SCAN relaxation in a fixed cell, 6 runs (cell with vacuum): from 17 s (24 atoms, 9 k-points, 5 steps) to 90 s (72 atoms, 10 k-points, 5 steps) on 16 vCPUs (AMD EPYC), summing to 3.6 min.", "r²SCAN single point, 11 runs: from 12 s (24 atoms, 16 k-points, cell with vacuum) to 2.6 min (72 atoms, 44 k-points, cell with vacuum) on 16 vCPUs (AMD EPYC), summing to 7.8 min.", "r²SCAN single point, 4 runs: from 15 s (8 atoms, 112 k-points) to 23 s (24 atoms, 9 k-points, cell with vacuum) on 4 vCPUs (AMD EPYC), summing to 80 s.", "r²SCAN single point with band energies, 4 runs (cell with vacuum): from 48 s (40 atoms, 16 k-points, bands at 38 k-points) to 2.5 min (72 atoms, 18 k-points, bands at 22 k-points) on 16 vCPUs (AMD EPYC), summing to 5.3 min.", "r²SCAN single point with band energies, 2 runs (8 atoms, bands at 1 k-point): 8 s (75 k-points) and 9 s (60 k-points) on 4 vCPUs (AMD EPYC).", "HSE06 single point with band energies (8 atoms, 75 k-points, bands at 2 k-points): 16 s on 16 vCPUs (AMD EPYC).", "HSE06 single point, 4 runs (cell with vacuum): from 38 s (24 atoms, 9 k-points) to 3.7 min (48 atoms, 8 k-points) on 16 vCPUs (AMD EPYC), summing to 5.9 min.", "Together these used 8.4 vCPU-hours.", "These runs were for 4 cuts of its faces together."]}}